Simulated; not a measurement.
{"formula": "U2O2Cl5", "space_group": "Cmmm", "property": "orbital make-up of the electronic states", "method": {"name": "r²SCAN+U (U = 1 eV on uranium), with Löwdin's projections of the states", "program": "dft", "known_error": "We haven't tested it with a U on an f shell, and without a U another choice of orbitals often changes a share by 10 to 60% of itself, and typically moves a centre by 0.1 eV, or by 0.3 for an early metal's d and 0.7 for a metal's p."}, "notes": ["The DFT code projects the states on free atoms' orbitals, made orthogonal by Löwdin's method, and our own script averages over energy, so counts and shares are approximate.", "A shell's centre is the mean energy of the middle 80% of its filled states, over all its element's atoms, and its marks are the means around their 10% and 90% points. Its count includes its share of the bonds, so a formally empty shell has one too.", "What a shell has below the lowest energy that is counted, as in the 2s bands of N, O and F, is left out, so its count can be short.", "Energies are from the valence-band top, and states are counted down to −12 eV. A shell may have gaps between its marks, so its centre is a mean and needn't be a level. Weight in a distant band can pull a mark far out, and the centre too.", "The U lowers the filled states of the shell that it acts on and raises the empty ones, so these figures depend on its size.", "In reality the 5f states of U are much changed by spin–orbit coupling and by correlation, which are left out, so their figures are only a rough guide.", "The shares of the highest filled and the lowest empty state are means over any states that are degenerate with them. Those within 0.3 eV can differ, since a flatter band nearby can outweigh that state.", "The rest of the states lies in shells that aren't named, such as most elements' outer s, or in no orbital, as between the atoms. Most metals' empty p shells aren't projected on, so their neighbours' counts and shares take in part of that weight.", "The d shell of U is wide enough to take in part of the neighbours' states, so its weight in the filled states can be too high.", "The remaining notes are on the crystal's structure and ground state.", "A real form can lie above another if it is made at high pressure or temperature. DFT can also misrank two forms, as r²SCAN puts rutile above anatase, and hcp Co above bcc.", "The ground state's moments on uranium are the spins alone, without the orbital moments that spin–orbit coupling brings. The real moments on uranium, and their order, may be quite different, or they may vanish.", "In our tests on UO₂, CeO₂ and CeF₃, the gap in r²SCAN+U was about 1 to 3 eV too narrow (against the measured gaps in Chen and Kaltsoyannis, J. Phys. Chem. C 126, 11426, 2022; Lukens et al., Chemical Science, 2023; and Itoh et al., Journal of Luminescence, 2009).", "r²SCAN+U can choose the wrong magnetic order, or give one to a crystal that really has none."], "caution": "The crystal's structure or ground state is in some doubt; see the notes after the results.", "structure": {"cell": {"a": 8.469, "b": 13.901, "c": 4.114}, "sites": [["U", "4i", 0, 0.1991, 0], ["O", "4j", 0, 0.1993, 0.5], ["Cl", "2a", 0, 0, 0], ["Cl", "8p", 0.1892, 0.3602, 0]], "relaxed_in": "r²SCAN+U (U = 1 eV on uranium)", "starting_structure": "a calculated one from the Materials Project"}, "values": {"filled_shells": {"U 6d": {"electrons_per_atom": 1.6, "centre_eV": -4.27, "lower_mark_eV": -5.3, "upper_mark_eV": -2.8}, "U 5f": {"electrons_per_atom": 2.6, "centre_eV": -1.94, "lower_mark_eV": -4.1, "upper_mark_eV": -0.1}, "O 2p": {"electrons_per_atom": 4.4, "centre_eV": -4.19, "lower_mark_eV": -5.5, "upper_mark_eV": -2.8}, "Cl 3p": {"electrons_per_atom": 5.3, "centre_eV": -2.91, "lower_mark_eV": -4.4, "upper_mark_eV": -1.9}}, "shares_within_0.3_eV_of_the_valence_band_top_percent": {"U 5f": 87, "Cl 3p": 8, "O 2p": 2, "U 6d": 2, "the rest": 1}, "shares_within_0.3_eV_of_the_conduction_band_bottom_percent": {"U 5f": 82, "Cl 3p": 13, "U 6d": 2, "O 2p": 1, "the rest": 1}, "shares_of_the_highest_filled_state_percent": {"U 5f": 84, "Cl 3p": 10, "U 6d": 2, "O 2p": 2, "the rest": 1}, "shares_of_the_lowest_empty_state_percent": {"U 5f": 86, "Cl 3p": 10, "O 2p": 1, "U 6d": 1, "the rest": 2}}, "ground_state": {"method": "r²SCAN+U", "program": "dft", "energy_above_hull_meV_per_atom": 28, "magnetic_order": "antiferromagnetic"}, "notes_on_the_results": {"notes": ["The remaining notes are on the crystal's structure and ground state.", "The crystal lies 28 meV per atom above another structure of this formula, one from our own calculations in space group C2/m.", "An order of the f orbitals shifts atoms by up to 0.04 Å, which is averaged out in the structure that is given.", "The electrons with a U may settle in several states, and this is the lowest that a search found in this cell."]}, "run_times": {"this_property": ["r²SCAN+U single point with density of states (18 atoms, 4×4×4 k-mesh, 8×8×8 k-mesh for the density of states, spin-polarised): 2.1 min on 16 vCPUs (AMD EPYC)."]}}